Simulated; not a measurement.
{"formula": "KPbPu2Br8", "space_group": "P2/m", "property": "band gap", "method": {"name": "HSE06, without phonons or spin–orbit coupling", "program": "dft", "known_error": "We have no test on such magnets, and in our tests on four magnetic dioxides of actinides HSE06 missed the measured gap by 0.3 eV on average."}, "notes": ["Spin–orbit coupling, which is left out, may narrow or close this gap.", "In our tests on 186 insulators with lead, it took 0.3 eV off the gap in the median, and up to 1.4.", "HSE06 with spin–orbit coupling isn't set up here for magnets.", "Coordinates of k are in the reciprocal axes of the conventional cell.", "The remaining notes are on the crystal's structure and ground state.", "A partly filled 5f shell has several states in r²SCAN, and a calculation can end in one that is up to 0.1 eV per atom above the lowest, with another gap and another ranking of the magnetic orders. In our tests, r²SCAN's volumes for metals with moments on plutonium ran from 6% too small to 10% too large.", "The ground state's moments on plutonium are the spins alone, without the orbital moments that spin–orbit coupling brings. The real moments on plutonium, and their order, may be quite different, and in many such metals they vanish.", "Without a U, r²SCAN+rVV10 can turn an insulating oxide or halide with moments into a metal.", "r²SCAN+rVV10 can give a metal moments that are too large, or that the real one lacks, and can choose the wrong order."], "caution": "The crystal's structure or ground state is in some doubt; see the notes after the results.", "structure": {"cell": {"a": 6.832, "b": 9.029, "c": 7.063, "beta": 91.07}, "sites": [["K", "1a", 0, 0, 0], ["Pb", "1b", 0, 0.5, 0], ["Pu", "2l", 0.5, 0.2496, 0.5], ["Br", "2m", 0.2602, 0, 0.6292], ["Br", "2n", 0.2531, 0.5, 0.6414], ["Br", "4o", 0.2652, 0.2628, 0.1525]], "relaxed_in": "r²SCAN+rVV10", "starting_structure": "a calculated one from the Alexandria database"}, "values": {"band_gap_eV": 0.11, "gap_type": "direct", "valence_top_at": "zone-boundary point k = (0, 0.5, 0.5)", "conduction_bottom_at": "zone-boundary point k = (0, 0.5, 0.5)", "least_direct_gap_eV": 0.11, "band_gap_with_spin_orbit_eV": null}, "ground_state": {"method": "r²SCAN+rVV10", "program": "dft", "energy_above_hull_meV_per_atom": 89, "band_gap_eV": 0.0, "band_gap_with_spin_orbit_eV": 0.0, "magnetic_order": "ferromagnetic", "kind_of_order_is_decided_in_this_method": false}, "notes_on_the_results": {"notes": ["Both edges belong to the majority spin.", "The remaining notes are on the crystal's structure and ground state.", "The magnetic order is undecided, since the lowest states are too close to rank with confidence.", "The ground state's Fermi level lies about 0.1 eV above a gap of about 0.4 eV, with 1 electron between them for every 12 atoms. DFT can miss strong correlation in the 5f bands of plutonium, so the real states at the Fermi level may be quite different.", "Spin–orbit coupling takes the ground state's density of states at the Fermi level from 0.45 to 0.55 per eV per atom."]}, "run_times": {"this_property": ["HSE06 single point with band energies, 3 runs (12 atoms, 32 k-points, bands at 5 k-points, spin-polarised): 5.8 to 60 min each on 32 vCPUs (Intel Xeon), summing to 74 min.", "PBEsol+U single point, 2 runs (12 atoms, 8 k-points, spin-polarised): 36 to 74 s each on 4 vCPUs (Intel Xeon).", "PBEsol+U search for the lowest filling of the orbitals (12 atoms, 8 k-points, spin-polarised, light settings): 6.7 min on 4 vCPUs (Intel Xeon).", "Together these used 40 vCPU-hours."]}}